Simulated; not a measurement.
{"subject": "Diffusion of one W adatom on two layers of pseudomorphic Zn on Cu(111)", "series": ["Adatoms on two layers of pseudomorphic Zn on Cu(111), in which the adatom changes", "W adatoms on Cu(111), with a pseudomorphic cap beneath them, in which the cap changes"], "substrate": "The cell has Cu₄₈Zn₃₂ and one adatom, in 10.07 × 10.07 Å at 60°, and is 23.7 Å high. It was cut from the fcc crystal (a = 3.561 Å in r²SCAN+rVV10), with close-packed rows along x, and its lowest 32 atoms are held. The added element's arrangement is a chosen model, begun on the sites that continue the metal's own stacking, and wasn't compared with others, such as mixed, clustered or misfitted ones. The clean slab was relaxed in each semilocal method, also from one random shake, which found nothing lower by over 0.02 eV. No other reconstruction was tried, whatever the real face does.", "method": {"r²SCAN+rVV10": "Plane-wave PAW in the DFT code, with a cutoff of 450 eV (the middle of a smooth one), 3 × 3 k-points centred on Γ, Gaussian smearing of 0.15 eV extrapolated to zero, and a dipole correction. Spin is collinear, with a free moment. Each site and saddle is converged to 0.03 eV/Å on DFT's own forces, and each saddle's DFT curvature along its path is negative or nearly zero, unless a doubt says otherwise. Forces had an SCF tolerance of 1e-6 eV an atom, which is looser than the default. Each energy had the default, and the program's search for lower electronic states.", "PBEsol": "Converged in the same way at its own lattice constant (+0.1%), with a cutoff of 420 eV. Its points began at r²SCAN+rVV10's, and it had no search of its own for other sites or paths.", "RPBE": "Converged in the same way at its own lattice constant (+3.2%), with a cutoff of 420 eV. Its points began at r²SCAN+rVV10's, and it had no search of its own for other sites or paths.", "search": "The learned potential PET-MAD-S v1.6.0 and then PET-OMAD-S v1.0.0, corrected to this case's 23 r²SCAN+rVV10 points, proposed the structures. From 6 unlike places it found 1 site and traced 1 path between sites. Exchange with the surface's atoms isn't covered. Every energy here is DFT's, but which sites a saddle joins, and the stability of each point in other directions, rest on that corrected potential.", "left_out": "The energies have no zero-point or thermal part, and no spin–orbit coupling. The cell is neutral, and the surface has no defects but those named."}, "known_errors": ["No measurement on a strained, capped, alloyed or partly covered metal was compared. Against 87 measured barriers on flat faces, mostly of metals, r²SCAN+rVV10's median error is 26% (0.08 eV), more often too high than too low, which misses our mark of 20%. Between cases that share an adatom or a substrate and differ by over 0.1 eV, it has the right order in 169 of 186 pairs, with a mean error of 47% of the mean difference. The measurements have errors too, and those of different laboratories sometimes differ severalfold. On the 67 that all three have, the median errors are 25% in r²SCAN+rVV10, 26% in PBEsol and 19% in RPBE.", "Against 26 measured adsorption energies of metal atoms, nearly all on metals, r²SCAN+rVV10's median error is 26% (0.53 eV; always guessing the measured median gives 15%), and it binds too strongly in 21. That misses our mark of 10%.", "A harder search from other starts, begun on another potential, was made for 24 random cases of this sort. It changed none of 31 barriers by over 0.03 eV, and 2 more had a value in only one of the searches. Rearranged structures are only met by chance, and it met one over 0.1 eV below the usual search's lowest in 1 of those cases. In one its lowest site was 1.6 eV (20%) higher.", "In 15 random cases on flat metals, two more layers with a finer k-mesh and more vacuum changed barriers by a mean of 0.01 eV (2% of their mean size) and at most 0.03 eV, and adsorption energies by a mean of 0.04 eV (1% or less of their mean size) and at most 0.14 eV. In 1 case the larger cell gave no barrier. In one more the two cells' lowest sites were unlike structures, 2.8 eV apart.", "In 11 random cases on flat metals, a wider cell changed barriers by a mean of 0.01 eV (3% of their mean size) and at most 0.07 eV, and adsorption energies by a mean of 0.04 eV (1% of their mean size) and at most 0.11 eV. In one more the two cells' lowest sites were unlike structures, 1.1 eV apart."], "meanings": "An adsorption energy is from the clean slab and the free atom, and is negative where the atom binds. A barrier for hopping is the highest saddle on the lowest route that was found from the adatom's lowest site to a copy of it, less that site's energy. A structure counts as rearranged, and not as a site, if an atom of the slab has left its place, or if the adatom lies over 2 Å below where it would touch the slab from above (by covalent radii).", "doubts": ["Some of these results are doubtful; see the notes after them."], "energies_eV": {"barrier for hopping, in the easiest direction": {"r²SCAN+rVV10": 0.74, "PBEsol": 0.959, "RPBE": 0.907}, "adsorption energy": {"r²SCAN+rVV10": -2.841, "PBEsol": -3.627, "RPBE": -2.74}, "adsorption energy in the rearranged structure": {"r²SCAN+rVV10": -2.948}}, "agreement_between_methods": ["The barrier for hopping spans 0.219 eV among these 3 methods, or 25% of their mean size.", "The adsorption energy spans 0.887 eV among these 3 methods, or 29% of their mean size.", "They agree on the sign of each energy that more than one of them gives."], "rates_per_second": {"about": "At 25, 100, 250 and 400 °C, for crossing one copy of that saddle from the site that its barrier counts from, by transition-state theory with no tunnelling or recrossing. Every method takes r²SCAN+rVV10's prefactors, which treat the adatom alone, on a held slab, as a quantum harmonic oscillator. The prefactors haven't been checked against measurements, and an error of 0.1 eV in a barrier changes a rate 49-fold at 25 °C and 5.6-fold at 400 °C.", "hopping, in the easiest direction": {"prefactor": "4.9e12, 4.8e12, 4.8e12, 4.8e12 (from vibrations of 3.2, 3.2 and 4.5 THz at the site, and 2.9 and 3.3 THz across the saddle)", "r²SCAN+rVV10": "1.5e0, 4.9e2, 3.6e5, 1.4e7", "PBEsol": "3.0e-4, 5.4e-1, 2.8e3, 3.2e5", "RPBE": "2.3e-3, 2.7e0, 8.8e3, 7.7e5", "fastest_over_slowest": "5.0e3, 9.1e2, 1.3e2, 44"}}, "routes_in_r²SCAN+rVV10": {"barrier for hopping, in the easiest direction": "Routes of this height span the whole plane. On the corrected potential one of them has 1 move, of 2.5 Å, and advances by (1.3, 2.2) Å."}, "sites_and_saddles_in_r²SCAN+rVV10": {"lowest site": {"nearest_neighbours_A": "1 Zn at 2.38, 6 Zn at 2.70", "height_over_the_clean_slab's_outermost_atom_A": 1.67, "most_displaced_atom_of_the_slab": "Zn, by 0.71 Å", "adatom's_Bader_charge_e": 0.04, "adatom's_Hirshfeld_moment_muB": 1.79, "cell's_moment_muB": 2.05, "change_in_the_work_function_eV": -0.45, "atoms_around_the_adatom_A": "W 0.00 0.00 0.00; Zn 0.00 0.00 -2.38; Zn -2.51 0.00 -0.97; Zn -1.26 2.18 -0.97; Zn -1.26 -2.18 -0.97; Zn 2.51 0.00 -0.98; Zn 1.26 2.18 -0.98; Zn 1.26 -2.18 -0.98"}, "saddle of the hop": {"energy_over_the_lowest_site_eV": 0.74, "place": "a bridge", "nearest_neighbours_A": "3 Zn at 2.58, 1 Zn at 2.60", "height_over_the_clean_slab's_outermost_atom_A": 1.9, "most_displaced_atom_of_the_slab": "Zn, by 0.62 Å", "adatom's_Bader_charge_e": 0.06, "adatom's_Hirshfeld_moment_muB": 3.18, "cell's_moment_muB": 3.12, "change_in_the_work_function_eV": -0.51, "adatom's_rough_share_of_the_motion_along_the_path": 0.67, "atoms_around_the_adatom_A": "W 0.00 0.00 0.00; Zn -0.68 -1.09 -2.24; Zn 0.61 1.13 -2.24; Zn 1.92 -1.11 -1.32; Zn -1.95 1.13 -1.28; Zn 0.62 -3.25 -1.85; Zn 3.13 1.09 -1.85; Zn -3.17 -1.07 -1.83; Zn -0.66 3.28 -1.83"}, "rearranged structure": {"energy_over_the_lowest_site_eV": -0.107, "nearest_neighbours_A": "1 Zn at 2.38, 6 Zn at 2.70", "height_over_the_clean_slab's_outermost_atom_A": 1.65, "most_displaced_atom_of_the_slab": "Zn, by 1.62 Å, with its neighbours 1 W at 2.38, 3 Zn at 2.44 Å", "adatom's_Bader_charge_e": 0.04, "adatom's_Hirshfeld_moment_muB": 1.78, "cell's_moment_muB": 2.09, "change_in_the_work_function_eV": -0.44, "atoms_around_the_adatom_A": "W 0.00 0.00 0.00; Zn 0.00 0.00 -2.38; Zn -1.26 -2.17 -1.00; Zn 1.26 -2.17 -1.00; Zn -1.26 2.18 -1.00; Zn 1.26 2.18 -1.00; Zn -2.52 0.00 -0.99; Zn 2.52 0.00 -0.99"}}, "clean_surface": {"work_function_eV": {"r²SCAN+rVV10": 4.46, "PBEsol": 4.41, "RPBE": 4.07}, "top_layer's_d_band_centre_from_the_Fermi_level_eV": {"r²SCAN+rVV10": {"Zn": -7.56}}}, "free_atom": {"moment_muB": {"r²SCAN+rVV10": 6.0, "PBEsol": 6.0, "RPBE": 6.0}, "note": "Each is that method's lowest state, while the real atom has 4 unpaired electrons (by ASE's table)."}, "notes_on_the_results": {"doubts": ["The search met a structure in which the atom has gone beneath the surface, or displaced or reacted with its atoms, and which is 0.11 eV lower in r²SCAN+rVV10. So any barriers are those of a metastable adatom, and the barrier to that structure, which wasn't calculated, may be lower.", "At the rearranged structure an atom far from the adatom has moved by 1.5 Å, so its energy probably depends on the cell's size.", "The methods give the adatom unlike spins at its lowest site, with 1.8 μB in r²SCAN+rVV10, 0.6 μB in PBEsol and 1.6 μB in RPBE."]}, "run_times": ["r²SCAN+rVV10 relaxation of a bulk metal in the DFT code (1 atoms): 8 s on 8 vCPUs (AMD EPYC).", "r²SCAN+rVV10 relaxation of a clean slab (80 atoms): 428 s on 16 vCPUs (AMD EPYC).", "search for sites and paths on the learned potential PET-MAD-S v1.6.0 (81 atoms): 321 s on 8 vCPUs (AMD EPYC).", "r²SCAN+rVV10 single points that steer the search in the DFT code, 9 runs (81 atoms): 12 to 25 s each on one H100.", "search for sites and paths on the learned potential PET-OMAD-S v1.0.0, corrected to the DFT points so far, 4 runs (81 atoms): 69 to 277 s each on 8 vCPUs (AMD EPYC, Intel Xeon).", "r²SCAN+rVV10 points that settle a minimum, and its search for lower states, in the DFT code, 2 runs (81 atoms): 35 to 50 s each on one H100.", "r²SCAN+rVV10 points that settle a saddle, and its search for lower states, in the DFT code (81 atoms): 57 s on one H100.", "r²SCAN+rVV10 single point of a clean slab, with the search for lower states, in the DFT code (80 atoms): 640 s on 16 vCPUs (Intel Xeon).", "r²SCAN+rVV10 states of a free atom in the DFT code (1 atoms): 31 s on 8 vCPUs (AMD EPYC).", "r²SCAN+rVV10 single points for the adatom's vibrations in the DFT code, 2 runs (81 atoms): 40 to 46 s each on one H100.", "PBEsol relaxation of a bulk metal in the DFT code (1 atoms): 7 s on 8 vCPUs (AMD EPYC).", "PBEsol relaxation of a clean slab, 2 runs (80 atoms): 19 to 198 s each on 16 vCPUs (AMD EPYC).", "PBEsol single point of a clean slab, with the search for lower states, in the DFT code (80 atoms): 263 s on 16 vCPUs (AMD EPYC).", "PBEsol states of a free atom in the DFT code (1 atoms): 13 s on 8 vCPUs (AMD EPYC).", "PBEsol points that settle a minimum, and its search for lower states, in the DFT code (81 atoms): 40 s on one H100.", "PBEsol points that settle a saddle, and its search for lower states, in the DFT code (81 atoms): 51 s on one H100.", "RPBE relaxation of a bulk metal in the DFT code (1 atoms): 6 s on 8 vCPUs (AMD EPYC).", "RPBE relaxation of a clean slab, 2 runs (80 atoms): 22 to 198 s each on 16 vCPUs (AMD EPYC).", "RPBE single point of a clean slab, with the search for lower states, in the DFT code (80 atoms): 338 s on 16 vCPUs (AMD EPYC).", "RPBE states of a free atom in the DFT code (1 atoms): 13 s on 8 vCPUs (AMD EPYC).", "RPBE points that settle a minimum, and its search for lower states, in the DFT code (81 atoms): 66 s on one H100.", "RPBE points that settle a saddle, and its search for lower states, in the DFT code (81 atoms): 57 s on one H100."]}